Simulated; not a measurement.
{"formula": "Zn3InAlO6", "space_group": "R3m", "property": "effective masses", "method": {"name": "r²SCAN without spin–orbit coupling or phonons, as the bare bands' conductivity masses, averaged over each edge's carriers at 300 K", "program": "The DFT code and BoltzTraP2 26.3.1", "known_error": "In our tests against HSE06 with spin–orbit coupling, r²SCAN's mean masses were 8% off for the electrons of 12 semiconductors and 13% off for the holes of nine, which were mostly too light."}, "notes": ["A carrier's mass is the harmonic mean over directions.", "The distance to the next band is the least at one k-point, among the states within 0.1 eV of the edge.", "Spin–orbit coupling on its heavy atoms can change the masses markedly.", "Values are capped at 50 mₑ. A heavier mass is only rough, and the interpolation's noise can make it far too light.", "Coordinates of k are in the reciprocal axes of the conventional cell.", "The remaining notes are on the crystal's structure and ground state.", "The gap of an oxide of Zn, Cd, In or tetravalent Sn in r²SCAN is often half the real one."], "structure": {"cell": {"a": 3.249, "c": 41.285}, "sites": [["Zn", "3a", 0, 0, 0], ["Zn", "3a", 0, 0, 0.1222], ["Zn", "3a", 0, 0, 0.5184], ["In", "3a", 0, 0, 0.2592], ["Al", "3a", 0, 0, 0.3944], ["O", "3a", 0, 0, 0.0612], ["O", "3a", 0, 0, 0.1698], ["O", "3a", 0, 0, 0.349], ["O", "3a", 0, 0, 0.44], ["O", "3a", 0, 0, 0.5659], ["O", "3a", 0, 0, 0.9527]], "relaxed_in": "r²SCAN", "starting_structure": "a calculated one, made by putting other elements into a structure from the Materials Project or the Crystallography Open Database and relaxing it with the learned potential PET-OMat"}, "values": {"electron_mass_mₑ": 0.29, "electron_masses_by_direction_mₑ": {"in the ab plane": 0.27, "along c": 0.33}, "electron_density_of_states_mass_mₑ": 0.28, "effective_density_of_conduction_states_at_300_K_per_cm3": 3.7e+18, "conduction_bottom_at": "Γ", "distance_to_the_next_conduction_band_eV": 1.5, "hole_mass_mₑ": 2.3, "hole_masses_by_direction_mₑ": {"in the ab plane": 1.5, "along c": "over 50"}, "hole_density_of_states_mass_mₑ": 4.3, "effective_density_of_valence_states_at_300_K_per_cm3": 2.2e+20, "valence_top_at": "zone-boundary point k = (0, 0, 1.5)", "distance_to_the_next_valence_band_eV": 0.0}, "ground_state": {"method": "r²SCAN", "program": "dft", "energy_above_hull_meV_per_atom": 33, "magnetic_order": "none"}, "notes_on_the_results": {"notes": ["The valence band comes within 0.02 eV of its top at Γ too.", "Holes, whose edge lies at the zone-boundary point k = (0, 0, 1.5): 1.53 mₑ in the ab plane and 930 along c, with a harmonic mean of 2.29. Their band comes within 0.02 eV of that edge at Γ, where the gap counts as direct. Their density-of-states mass, with all bands and valleys, is 4.31 mₑ. Two bands meet at the edge."]}, "run_times": {"this_property": ["r²SCAN single point with band energies, 4 runs (11 atoms, 100 k-points): from 12 s (bands at 52 k-points) to 14 s (bands at 80 k-points) on 4 vCPUs (AMD EPYC), summing to 51 s.", "r²SCAN single point with band energies, 2 runs (11 atoms, 100 k-points, bands at 320 k-points): 11 to 14 s each on 16 vCPUs.", "BoltzTraP2, band interpolation and Boltzmann transport (11 atoms, 8 bands, 231 irreducible k-points): 21 s on 4 vCPUs (AMD EPYC).", "Together these used 11 vCPU-minutes."]}}